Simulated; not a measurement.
{"formula": "SrRhIrO6", "space_group": "P312", "property": "refractive index and optical absorption", "method": {"name": "r²SCAN by independent particles, moved to HSE06's gap, without excitons, local fields, phonons or spin–orbit coupling", "program": "The DFT code for HSE06 without symmetry, with its own PAW data, and the DFT code for the rest", "known_error": "In our test on PbTe, whose gap spin–orbit coupling nearly closes, this method falsely made it a solar cell of 28% efficiency."}, "notes": ["Spin–orbit coupling, which is left out, may change the gap and this spectrum.", "The onsets share the error of HSE06's gap. In our one test on a magnet of a 4d or 5d metal HSE06's gap was about 2 eV wider than the measured one, and in 44 magnetic insulators of 3d metals it missed by 0.7 eV on average.", "The remaining notes are on the crystal's structure and ground state.", "The magnetic orders were compared without spin–orbit coupling, which is strong on Rh and Ir, and can change which is lowest.", "r²SCAN can choose the wrong magnetic order, or give one to a crystal that really has none."], "caution": "Some of these results are doubtful; see the notes after them.", "structure": {"cell": {"a": 5.21, "c": 5.323}, "sites": [["Sr", "1a", 0, 0, 0], ["Rh", "1d", "1/3", "2/3", 0.5], ["Ir", "1f", "2/3", "1/3", 0.5], ["O", "6l", 0.3755, 0.0053, 0.6983]], "relaxed_in": "r²SCAN", "starting_structure": "a calculated one from the Alexandria database"}, "values": {"refractive_index_at_long_wavelengths": 3.61, "electronic_permittivity": 13.9, "refractive_index_at_589_nm": 2.17, "refractive_index_at_589_nm_by_polarisation": {"across c": 2.19, "along c": 1.94}, "birefringence_at_long_wavelengths": 2.242, "birefringence_at_589_nm": 1.089, "abbe_number": null, "onset_of_direct_absorption_at_1_per_μm_eV": 1.02, "onset_above_band_gap_eV": 0.0, "onset_of_direct_absorption_at_10_per_μm_eV": 1.04, "direct_absorption_at_589_nm_per_μm": 47, "efficiency_of_an_ideal_solar_cell_0.5_μm_thick_by_direct_absorption_percent": 31.6}, "ground_state": {"method": "r²SCAN", "program": "dft", "energy_above_hull_meV_per_atom": 26, "magnetic_order": "antiferromagnetic"}, "notes_on_the_results": {"notes": ["Spin–orbit coupling takes much of r²SCAN's gap, so this spectrum, which lacks it, may be far from the real one.", "Every transition is moved up by 0.87 eV, which makes the least direct gap 1.02 eV, as in HSE06. That is also its band gap. The spectrum's run in the DFT code moved the transitions up by 0.45 eV, and our own script moved them from there to HSE06's direct gap, keeping their dipoles and finding the change in ε₁ by the Kramers–Kronig relation.", "Those HSE06 gaps are of the lowest state from five starts without symmetry, on the same structure, which wasn't relaxed in that state. The spectrum's shape is still that of r²SCAN's own state, whose orbitals may be filled another way, so it's less sure than usual, above all near the edge.", "The transition across r²SCAN's least direct gap is weak: its Kane energy 2|p|²/m is 0.08 eV, as a mean over polarisations (0.12 across c and 0.01 along c). No transition at that point up to 3.0 eV higher has a mean Kane energy of 1 eV. But absorption is strong just above that gap, so the transition across the least direct gap doesn't describe the edge.", "The polarisations' onsets lie close together: their spread, from where one reaches 1 per μm to where all do, is 0.03 eV.", "Up to 8 eV, the mean ε₂, smoothed, has peaks of 26 at 1.2 eV, 14 at 1.8 eV, 4.8 at 4.2 eV and 5.6 at 6.2 eV.", "Light of 589 nm lies above the direct gap, so the index there is the real part of a complex one, which we haven't tested and which can change fast with the wavelength. The mean index doesn't rise from 656 nm to 486, where it is 2.45 and 1.49, so it has no Abbe number.", "The mean indices, the absorption, its onsets and the efficiency are from n and k averaged over the three principal polarisations, whose permittivities are the eigenvalues of the complex tensor. The electronic permittivity is the mean of those eigenvalues in the static limit, and so needn't be the mean index squared. At 589 nm the three polarisations have indices of 1.73, 1.98 and 2.80, and coefficients 4πk/λ of 74, 20 and 45 per μm. The calculated state has less symmetry than the space group, so the principal polarisations aren't those that the space group singles out, and this spectrum is that of one domain. A figure across c is from ε averaged over that plane. Where the polarisations differ much, a real film or powder can be far from their mean, depending on its grains' size and orientation. Strong transitions at lower photon energies push at least one polarisation's ε₁ near or below zero there. Local fields and those transitions' lifetimes would move and weaken that resonance, so the values at this wavelength are only rough.", "Sunlight (AM1.5G) offers 47.2 mA/cm² above the band gap of 1.02 eV, of which a film 500 nm thick on a mirror, with no reflection at its front, absorbs 47.2. With only the radiative loss of a perfect absorber with that gap, a film's efficiency would be 31.6%. That is as uncertain as the absorption near the edge.", "The shift exceeds the gap that it corrects, so the strength of the absorption near the edge is uncertain. Where that absorption is strong, the index is uncertain too, even at long wavelengths. In a magnet one shift for all transitions is crude, and those within an ion's own shell, which colour many such crystals, are missing. Its magnetic order, with its orbitals, has less symmetry than the given structure, and so adds to any difference between polarisations. Domains, or warmth, would average that part out. If p, d or f levels of Ir form a band edge, spin–orbit coupling mixes them, which can brighten a weak or forbidden transition, though not one that parity forbids.", "The order of its spins splits polarisations that the given structure makes alike, so the spread of the onsets is unsure, and the birefringence may owe something to that order.", "HSE06 can hold up moments and open a false gap in a compound of a 4d or 5d metal that is really a metal, as many ruthenates and molybdates are.", "The remaining notes are on the crystal's structure and ground state.", "In its magnetic order, a distortion strains the crystal by up to 1.3% and shifts atoms by up to 0.02 Å, which is averaged out in the structure that is given.", "Without a U, the gap in r²SCAN of a compound with moments on an open d shell can be several times too narrow."]}, "run_times": {"this_property": ["HSE06 single point with band energies, 2 runs (18 atoms, 36 k-points, spin-polarised): 95 s (bands at 7 k-points) and 96 s (bands at 5 k-points) on 16 vCPUs (AMD EPYC).", "PBEsol+U single point, 6 runs (18 atoms, 12 k-points, spin-polarised): 8 to 14 s each on 4 vCPUs (AMD EPYC), summing to 67 s.", "PBEsol+U search for the lowest filling of the orbitals (18 atoms, 12 k-points, spin-polarised, light settings): 52 s on 4 vCPUs (AMD EPYC).", "HSE06 single point with band energies (18 atoms, 36 k-points, bands at 7 k-points, spin-polarised): 6.3 min on 16 vCPUs (AMD EPYC).", "HSE06 single point with band energies (18 atoms, 36 k-points, spin-polarised, from the usual start, bands at 12 k-points): 55 s on 16 vCPUs (Intel Xeon).", "HSE06 search for a lower state (18 atoms, 36 k-points, spin-polarised, without symmetry, with all 5 starts and their SCFs on moved atoms, bands at 18 k-points): 28 min on 16 vCPUs (Intel Xeon).", "r²SCAN single point with independent-particle optics, 2 runs (18 atoms, 500 k-points, spin-polarised): 2.1 min (1 k-point for the optics, 52 empty bands) and 60 min (84 empty bands) on 16 vCPUs (AMD EPYC).", "Together these used 27 vCPU-hours.", "Of these, the runs added for a hybrid functional (methods run: HSE06, PBEsol+U) used 10 vCPU-hours.", "Of these, the runs added for an absorption spectrum (methods run: r²SCAN) used 17 vCPU-hours.", "A calculation may also rest on runs that weren't added for it."]}}